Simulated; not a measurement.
{"material": "amorphous SiO₂/largely crystalline HfO₂ with an oxide layer of 75% Ge and 25% Th", "family": "dipole layers between amorphous silica and largely crystalline hafnia", "design": {"dopant": "Ge", "codopant": "Th", "share": 25}, "added_cations_1e14_per_cm2": {"Ge": 5.44, "Th": 1.81}, "method": "Learned potentials made this structure. NEP89 quenched the two films, and PET-MAD relaxed them, and then, with every mass set to 25 u, melted the middle of the stack at 5000 K, held it at 3200 K for 4.5 ps, cooled it to 1400 K in 9 ps and then to 100 K, and relaxed it. r²SCAN at 500 eV (PAW, Γ point, dipole correction) then relaxed it for up to 12 steps, towards 0.12 eV/Å. Atoms tagged 0 stayed where the potentials put them, and those tagged 2 moved as one body. The undoped stacks' and crystalline oxides' values were calculated beforehand in the DFT code, with the same PAW files. A threshold shift is the vacuum step of a blank, which is the same stack with a layer of HfO₂, less this stack's.", "check_against_measurements": "This method missed its check: for six elements, differences between mean shifts were 0.32 V off, where 0.25 was allowed and predicting no change gives 0.44. That supports a large change's direction, and not its size. The other quantities are unchecked. No measured shift was compared for Ge. No measured shift was compared for Th.", "limits": "There is no silicon channel, gate metal or fixed charge, and the layer was put at the interface by hand. The potentials have no explicit long-range electrostatics. PET-MAD's energies favour large dipoles more than r²SCAN's do, so it probably exaggerates differences between layers. The slab's free faces can set its gap. The melt's height is fixed by an assumed volume for each oxide, which the added thickness mostly repeats.", "note": "This is one small glass. Its step scatters from glass to glass by 0.6 to 1.2 V, depending on the layer, so only the mean of many is a prediction. A state's shares are as the DFT code divides it among the atoms, and another division would give other shares.", "zero_of_the_shifts": "The blank only adds HfO₂ to HfO₂, which should shift nothing, yet its vacuum step lies 0.26 ± 0.05 V from that of the stack with no layer, for an unknown cause. So the zero of these shifts is unsure by about that much, and those from the blank were mostly more negative than the measured ones. This layer's mean shift is negative from the blank and positive from the stack with no layer, so the calculation doesn't show which way it moves a threshold.", "threshold_shift_of_all_cells_V": {"mean": -0.106, "standard_error": 0.07, "cells": 124, "mean_from_the_stack_with_no_layer": 0.166}, "r2SCAN": {"vacuum_step_hafnia_less_silica_eV": -0.867, "slab_gap_eV": 3.569, "highest_filled_state_shares": {"O": 0.95, "Si": 0.0, "Hf": 0.04, "Ge": 0.0, "Th": 0.0}, "lowest_empty_state_shares": {"O": 0.58, "Si": 0.02, "Hf": 0.12, "Ge": 0.23, "Th": 0.04}, "threshold_shift_V": -0.962, "largest_force_left_eV_per_angstrom": 0.105, "dopants": {"Ge": {"effective_coordination_number": 4.18, "oxygen_bond_angstrom": 1.78, "share_of_its_oxygens_on_Si": 0.27, "share_of_its_oxygens_on_Hf": 0.55}, "Th": {"effective_coordination_number": 5.95, "oxygen_bond_angstrom": 2.347, "share_of_its_oxygens_on_Si": 0.15, "share_of_its_oxygens_on_Hf": 0.69}}, "Si_O_Si_bridges": 44, "oxygens_on_one_Si": 8, "O_O_bonds": 0}, "structure_from_the_learned_potentials": {"cell_angstrom": [10.5, 10.5, 29.0], "elements": "O O Si O O Si O O O O Si Si O Si O O Si Si Si O Si O O O Si Si O O O O Si Si O O O O Si O O O O O Si O Si Si O Si O O O O Si O O O O O O O O Si O Si Si Si O O Si O O O O O Hf O O O O O O Hf Hf Hf Hf O Hf Hf O O O O O O O Hf O Hf O O O O O O Hf O Hf Hf O O Hf O Hf O O O O O Hf Hf Hf O O Hf O O O Hf O O O Hf Hf O O Hf O O O O Hf Hf O O O O Ge O Th O Ge Ge O Ge O O Ge O O O O O O O O Th O Ge", "tags": "100111001101111001110010100101000110100000010100001100010110011111110101211221212111122111112222212112211222112221221111111122221112212212112222111111111111111111111111", "positions_angstrom": [[1.563, 5.868, 11.382], [4.109, 6.675, 7.242], [1.584, 4.051, 7.765], [9.023, 10.154, 11.971], [8.848, 7.55, 11.248], [1.533, 4.309, 10.933], [2.352, 7.379, 5.488], [8.678, 5.124, 7.382], [3.665, 2.172, 9.72], [8.779, 3.547, 9.47], [1.629, 8.667, 6.209], [7.982, 6.356, 11.946], [4.242, 9.924, 12.998], [1.44, 9.057, 9.337], [6.538, 0.119, 11.846], [1.655, 8.47, 7.835], [7.398, 9.168, 8.298], [0.174, 9.39, 14.712], [7.944, 0.828, 12.368], [2.798, 3.626, 11.687], [3.836, 0.393, 6.067], [2.869, 3.189, 7.297], [3.322, 7.352, 12.657], [0.127, 3.354, 7.601], [2.814, 6.889, 11.187], [7.943, 5.652, 6.018], [7.91, 9.407, 5.198], [10.44, 9.132, 9.904], [6.96, 10.434, 7.378], [2.321, 8.168, 10.35], [5.672, 6.67, 7.661], [6.789, 10.482, 5.757], [5.194, 10.15, 5.517], [2.025, 0.079, 9.342], [9.896, 7.996, 14.85], [5.534, 3.272, 6.423], [9.067, 9.077, 10.756], [0.074, 8.82, 5.721], [6.182, 8.06, 8.357], [6.534, 6.389, 6.33], [7.602, 4.289, 5.146], [2.514, 9.981, 5.815], [3.943, 3.288, 6.067], [4.459, 10.272, 10.225], [9.007, 8.393, 5.924], [4.958, 0.151, 11.702], [3.984, 0.674, 7.672], [2.973, 6.073, 6.236], [8.116, 2.613, 7.048], [3.692, 1.853, 5.313], [0.206, 3.487, 11.318], [1.759, 4.306, 9.346], [9.042, 3.619, 7.896], [3.614, 4.779, 5.413], [7.008, 1.477, 5.112], [6.551, 6.284, 11.153], [8.846, 6.849, 5.371], [4.051, 6.198, 10.397], [4.469, 5.858, 16.39], [8.65, 8.45, 7.522], [5.913, 5.393, 8.63], [3.52, 0.663, 9.196], [8.392, 2.173, 11.577], [9.102, 3.514, 11.05], [4.102, 2.941, 11.064], [5.497, 5.47, 10.239], [7.096, 7.923, 15.932], [5.325, 3.942, 10.766], [7.038, 2.917, 5.882], [7.868, 9.553, 9.763], [1.665, 5.462, 6.987], [4.586, 1.735, 12.076], [0.608, 5.992, 23.881], [9.533, 2.625, 20.174], [2.773, 4.219, 19.733], [8.248, 7.734, 21.872], [5.528, 0.738, 22.067], [9.512, 4.243, 18.084], [8.292, 2.482, 23.827], [4.096, 9.436, 20.251], [0.603, 2.492, 23.886], [8.423, 0.944, 15.814], [2.817, 7.896, 19.688], [0.6, 5.958, 17.733], [5.277, 5.949, 18.384], [0.601, 9.495, 23.888], [7.0, 4.233, 23.454], [8.344, 7.799, 19.804], [9.516, 9.44, 20.204], [1.583, 4.167, 18.027], [4.826, 3.821, 14.026], [6.956, 4.49, 18.176], [8.248, 4.231, 21.869], [8.292, 9.479, 23.833], [5.527, 4.238, 22.064], [1.75, 7.744, 23.458], [0.278, 0.74, 22.07], [3.065, 0.692, 19.673], [2.998, 7.749, 21.872], [4.244, 2.382, 20.214], [5.299, 2.959, 16.43], [8.248, 0.73, 21.874], [5.527, 7.741, 22.066], [8.779, 9.771, 17.016], [5.573, 2.399, 18.502], [0.276, 7.743, 22.072], [4.412, 2.489, 22.353], [6.999, 7.734, 23.457], [1.729, 2.472, 19.964], [4.606, 0.667, 18.255], [1.748, 0.743, 23.462], [8.297, 5.978, 23.827], [9.663, 2.488, 22.356], [6.964, 2.517, 20.021], [5.851, 2.486, 23.881], [3.044, 9.494, 23.832], [1.722, 7.859, 17.752], [6.899, 5.183, 15.6], [8.249, 4.116, 19.804], [0.099, 9.378, 18.159], [0.39, 2.542, 18.432], [9.768, 0.173, 14.488], [7.25, 1.191, 17.938], [8.225, 0.755, 19.7], [2.999, 4.241, 21.868], [3.049, 5.993, 23.822], [3.046, 2.496, 23.83], [9.665, 5.987, 22.355], [1.646, 9.576, 19.587], [9.778, 7.54, 18.362], [4.274, 6.123, 20.147], [9.661, 9.49, 22.359], [6.997, 0.733, 23.459], [1.77, 6.082, 16.088], [5.855, 5.987, 23.878], [4.416, 5.99, 22.35], [9.063, 5.927, 20.286], [0.277, 4.238, 22.07], [1.699, 6.074, 19.594], [6.808, 7.149, 18.709], [1.753, 4.241, 23.456], [4.411, 9.49, 22.357], [5.85, 9.486, 23.885], [2.998, 0.747, 21.875], [7.547, 1.311, 13.85], [4.358, 4.145, 18.506], [8.159, 4.468, 16.692], [1.412, 9.252, 13.626], [6.306, 9.367, 17.477], [0.194, 2.027, 16.326], [3.073, 8.732, 13.668], [5.284, 4.53, 15.518], [7.112, 9.555, 19.586], [3.034, 7.214, 16.501], [2.934, 1.169, 15.102], [9.229, 5.842, 16.176], [1.61, 1.026, 16.176], [3.599, 8.41, 15.31], [4.145, 7.689, 17.948], [2.009, 1.14, 17.884], [9.951, 0.772, 18.617], [6.375, 0.255, 15.726], [8.62, 4.882, 11.748], [8.24, 2.896, 16.024], [7.867, 6.667, 13.513], [5.059, 1.6, 14.576], [0.972, 9.8, 16.159], [8.377, 7.101, 15.146]]}, "structure_after_r2SCAN": {"cell_angstrom": [10.5, 10.5, 29.0], "elements": "O O Si O O Si O O O O Si Si O Si O O Si Si Si O Si O O O Si Si O O O O Si Si O O O O Si O O O O O Si O Si Si O Si O O O O Si O O O O O O O O Si O Si Si Si O O Si O O O O O Hf O O O O O O Hf Hf Hf Hf O Hf Hf O O O O O O O Hf O Hf O O O O O O Hf O Hf Hf O O Hf O Hf O O O O O Hf Hf Hf O O Hf O O O Hf O O O Hf Hf O O Hf O O O O Hf Hf O O O O Ge O Th O Ge Ge O Ge O O Ge O O O O O O O O Th O Ge", "tags": "100111001101111001110010100101000110100000010100001100010110011111110101211221212111122111112222212112211222112221221111111122221112212212112222111111111111111111111111", "positions_angstrom": [[1.609, 5.889, 11.367], [4.109, 6.675, 7.242], [1.584, 4.051, 7.765], [9.088, 10.029, 11.976], [8.887, 7.45, 11.152], [1.586, 4.331, 10.927], [2.352, 7.379, 5.488], [8.678, 5.124, 7.382], [3.662, 2.177, 9.719], [8.792, 3.582, 9.469], [1.629, 8.667, 6.209], [8.032, 6.303, 11.94], [4.439, 9.857, 12.931], [1.493, 9.042, 9.346], [6.638, 0.198, 11.84], [1.655, 8.47, 7.835], [7.398, 9.168, 8.298], [0.422, 9.388, 14.66], [8.101, 0.781, 12.334], [2.85, 3.648, 11.684], [3.836, 0.393, 6.067], [2.869, 3.189, 7.297], [3.453, 7.301, 12.627], [0.127, 3.354, 7.601], [2.881, 6.882, 11.175], [7.943, 5.652, 6.018], [7.91, 9.407, 5.198], [10.488, 9.082, 9.894], [6.96, 10.434, 7.378], [2.41, 8.172, 10.341], [5.672, 6.67, 7.661], [6.789, 10.482, 5.757], [5.194, 10.15, 5.517], [2.068, 0.065, 9.37], [10.119, 8.008, 14.746], [5.534, 3.272, 6.423], [9.112, 8.991, 10.728], [0.074, 8.82, 5.721], [6.182, 8.06, 8.357], [6.534, 6.389, 6.33], [7.602, 4.289, 5.146], [2.514, 9.981, 5.815], [3.943, 3.288, 6.067], [4.566, 10.3, 10.179], [9.007, 8.393, 5.924], [5.061, 0.163, 11.661], [3.984, 0.674, 7.672], [2.973, 6.073, 6.236], [8.116, 2.613, 7.048], [3.692, 1.853, 5.313], [0.261, 3.509, 11.297], [1.791, 4.32, 9.336], [9.042, 3.619, 7.896], [3.614, 4.779, 5.413], [7.008, 1.477, 5.112], [6.581, 6.245, 11.178], [8.846, 6.849, 5.371], [4.085, 6.165, 10.367], [4.753, 5.816, 16.331], [8.65, 8.45, 7.522], [5.913, 5.393, 8.63], [3.554, 0.664, 9.204], [8.549, 2.081, 11.486], [9.164, 3.49, 11.038], [4.136, 2.929, 11.062], [5.533, 5.444, 10.244], [7.378, 7.939, 15.932], [5.373, 3.908, 10.748], [7.038, 2.917, 5.882], [7.908, 9.52, 9.761], [1.665, 5.462, 6.987], [4.622, 1.716, 12.054], [1.083, 5.991, 23.814], [10.007, 2.648, 20.106], [3.217, 4.221, 19.678], [8.723, 7.732, 21.805], [6.003, 0.737, 22.0], [9.92, 4.227, 17.987], [8.768, 2.481, 23.759], [4.566, 9.432, 20.17], [1.078, 2.491, 23.819], [8.745, 0.961, 15.808], [3.268, 7.906, 19.63], [0.985, 5.946, 17.703], [5.698, 5.952, 18.296], [1.076, 9.494, 23.82], [7.476, 4.232, 23.386], [8.777, 7.788, 19.744], [9.968, 9.419, 20.138], [2.0, 4.176, 17.997], [5.188, 3.79, 13.96], [7.367, 4.466, 18.137], [8.723, 4.23, 21.801], [8.768, 9.477, 23.765], [6.002, 4.237, 21.996], [2.225, 7.742, 23.391], [0.753, 0.739, 22.003], [3.506, 0.691, 19.598], [3.473, 7.748, 21.804], [4.707, 2.39, 20.155], [5.675, 2.948, 16.37], [8.723, 0.729, 21.807], [6.002, 7.74, 21.998], [9.162, 9.777, 17.011], [6.022, 2.434, 18.467], [0.751, 7.742, 22.004], [4.887, 2.488, 22.286], [7.474, 7.732, 23.39], [2.2, 2.449, 19.886], [5.054, 0.694, 18.206], [2.223, 0.742, 23.394], [8.772, 5.976, 23.76], [10.139, 2.486, 22.288], [7.422, 2.521, 19.992], [6.326, 2.485, 23.814], [3.519, 9.493, 23.764], [2.138, 7.86, 17.706], [7.196, 5.211, 15.632], [8.704, 4.113, 19.742], [0.504, 9.373, 18.098], [0.838, 2.534, 18.363], [10.05, 0.192, 14.449], [7.709, 1.241, 17.883], [8.678, 0.755, 19.64], [3.474, 4.24, 21.8], [3.524, 5.992, 23.755], [3.521, 2.495, 23.762], [10.141, 5.986, 22.288], [2.106, 9.582, 19.523], [10.189, 7.537, 18.294], [4.736, 6.123, 20.075], [10.137, 9.489, 22.291], [7.472, 0.732, 23.391], [2.074, 6.091, 16.034], [6.33, 5.986, 23.81], [4.891, 5.989, 22.282], [9.535, 5.921, 20.213], [0.753, 4.237, 22.002], [2.151, 6.085, 19.541], [7.209, 7.148, 18.693], [2.228, 4.239, 23.389], [4.886, 9.489, 22.289], [6.326, 9.485, 23.817], [3.474, 0.746, 21.807], [7.797, 1.291, 13.82], [4.784, 4.148, 18.443], [8.529, 4.468, 16.629], [1.635, 9.254, 13.55], [6.637, 9.381, 17.498], [0.571, 2.01, 16.288], [3.277, 8.701, 13.624], [5.607, 4.51, 15.457], [7.56, 9.573, 19.551], [3.384, 7.188, 16.447], [3.269, 1.101, 15.004], [9.536, 5.87, 16.11], [1.964, 0.985, 16.095], [3.874, 8.385, 15.235], [4.562, 7.686, 17.86], [2.439, 1.119, 17.787], [10.41, 0.764, 18.596], [6.716, 0.262, 15.748], [8.615, 4.8, 11.792], [8.61, 2.929, 15.891], [8.003, 6.697, 13.49], [5.412, 1.565, 14.536], [1.291, 9.769, 16.077], [8.623, 7.099, 15.103]]}, "run_times": ["melt and quench of 2 cells with the learned potential PET-MAD, 64 runs (168 atoms): 2,076 to 5,942 s each on 4 vCPUs (AMD EPYC, Intel Xeon).", "r²SCAN relaxation, 127 runs (168 atoms): 163 to 1,431 s each on 16 vCPUs (AMD EPYC, Intel Xeon).", "HSE06 single point, 4 runs (168 atoms): 518 to 877 s each on 16 vCPUs (AMD EPYC, Intel Xeon)."]}